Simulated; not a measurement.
{"formula": "Ca5Pd4Zn", "space_group": "P4/mmm", "property": "Bader charges", "method": {"name": "r²SCAN, with Bader's analysis of the density", "program": "our DFT code", "known_error": "In our tests on over 100 crystals, our DFT code's and VASP's mean charges of an element differed by 0.01 e in the median, and by about 0.3 e at most, in perchlorates, where our DFT code's match a calculation with all the electrons."}, "notes": ["Sites are numbered by element in the order of the structure's list, and are given only where an element's atoms differ by 0.05 e or more.", "A Bader charge is not an oxidation state: in a salt it's usually smaller, and in an alloy it also counts how the atoms share the space.", "Our own script averages the atoms' charges, and gives any maximum of the density on a bond between two like atoms of a non-metal or metalloid to those atoms.", "Electrons between the atoms, as in an electride, count as an atom's unless the density has a maximum there."], "values": {"mean_charges_e": {"Ca": 1.32, "Pd": -1.39, "Zn": -1.07}, "charges_of_unlike_sites_e": {"Pd1": -1.36, "Pd2": -1.42}, "mean_basin_volumes_Å3": {"Ca": 13.9, "Pd": 30.1, "Zn": 30.4}}, "structure": {"cell": {"a": 3.55, "c": 17.478}, "sites": [["Ca", "1a", 0, 0, 0], ["Ca", "2g", 0, 0, 0.1957], ["Ca", "2g", 0, 0, 0.392], ["Pd", "2h", 0.5, 0.5, 0.0986], ["Pd", "2h", 0.5, 0.5, 0.2943], ["Zn", "1d", 0.5, 0.5, 0.5]], "relaxed_in": "r²SCAN", "starting_structure": "a calculated one from the Alexandria database"}, "ground_state": {"method": "r²SCAN", "program": "our DFT code", "energy_above_hull_meV_per_atom": 80, "magnetic_order": "none"}, "run_times": {"this_property": ["Our DFT code, r²SCAN single point with Bader charges (10 atoms, 392 k-points): 31 s on 4 vCPUs (AMD EPYC)."]}}